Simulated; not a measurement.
{"reaction": "[BHMe2]2 → 2 BHMe2", "what": "Splitting the dimer of dimethylborane, in the gas", "ligands": {"Me": "methyl"}, "about": "Each species is calculated as one uncharged molecule in vacuum, in its lowest form found, whatever its form in a real solid, liquid or vapour. Molecules are chosen to fill series, and some have never been made.", "series": ["Splitting the dimer of MHMe2, in the gas", "Splitting the dimer of BMe2Z, in the gas"], "method": {"program": "Our DFT code, in Gaussian basis sets, with all electrons and scalar relativity (X2C).", "structures": "Shapes, conformers and spins were searched with the learned potential OrbMol-v2. The lowest few of each spin were then relaxed in PBE0-D3(BJ), which also gave the harmonic vibrations. That used x2c-TZVPPall on C and H, and the energies' basis on other atoms.", "energies": "Single points on those structures, each with a search for lower electronic states, in x2c-TZVPPall (quadruple zeta from K on) with added diffuse functions, and with no counterpoise correction. Open shells are unrestricted, and so is a singlet where that lowers it. Each species has the spin that is lowest in ωB97M-V, which is the main method. ωB97M(2) is a double hybrid.", "CCSD(T)": "On restricted Hartree–Fock orbitals, in x2c-TZVPPall, plus MP2's change on going to x2c-QZVPPall with added diffuse functions. Hf to Hg instead have cc-pwCVTZ-PP and cc-pwCVQZ-PP, with core potentials. The valence is correlated, with any shells just under it, and the rest is frozen. It isn't extrapolated to a complete basis.", "ωB97M-V in PySCF": "A repeat in a second code, PySCF, on the same structures, in def2-TZVPPD, which has core potentials beyond Kr and otherwise no relativity.", "thermal_terms": "An ideal gas at 1 bar, of rigid rotors with PBE0-D3(BJ)'s unscaled harmonic vibrations. The entropy of modes under about 100 cm⁻¹ is damped by Grimme's formula. Only one conformer counts, so entropies and free energies of floppy molecules are rough. All the methods share these terms, and the spin–orbit shift.", "charges_and_bond_orders": "Intrinsic charges and spin populations come from our DFT code's own form of intrinsic atomic orbitals, and bond orders are Wiberg–Mayer indices in similar orbitals.", "spin_orbit_coupling": "Only degenerate radicals' first-order lowering is counted, from their PBE0 orbitals, or for a free atom from our DFT code's built-in PBE atom."}, "check_against_measurements": "This reaction counts as unchecked, as the check had too few cases like it. On 20 measured enthalpies of splitting dimers (halides of Li, Na, K, Al, Ga, In, Sn and Fe, and Al2Me6), ωB97M-V is off by a mean of 5 kJ/mol (3.1%), and passes the marks that were set beforehand.", "check_of_the_search": "Of 139 random reactions that were searched again, with 2.5 times the effort and other random starts, 0 of 263 species and 2 of 32 saddles came out over 4 kJ/mol lower. The largest fall in a barrier was 41 kJ/mol (13%). The reaction enthalpies moved by a mean of 0.1 kJ/mol (0.04%). That leaves out 1 whose repeat hadn't ended.", "products_less_reactants": {"enthalpy_at_298_K_kJ_per_mol": {"ωB97M-V": 95.3, "PBE0-D3(BJ)": 115.9, "r²SCAN-D4": 107.0, "ωB97M(2)": 100.4, "CCSD(T)": 101.1, "ωB97M-V in PySCF": 95.1}, "agreement": "The 6 values agree on its sign. They span 21 kJ/mol, or 22% of ωB97M-V's.", "its_parts_kJ_per_mol": {"ωB97M-V electronic energy": 113.3, "spin–orbit shift": 0.0, "PBE0-D3(BJ) zero-point energy": -23.0, "heating to 298 K": 5.0}, "PBE0-D3(BJ)_entropy_at_298_K_J_per_mol_K": 205, "ωB97M-V_Gibbs_energy_at_1_bar_kJ_per_mol": {"298 K": 34, "500 K": -7, "700 K": -47}, "D3(BJ)_dispersion's_part_of_PBE0's_value_kJ_per_mol": 13.7}, "ceilings_on_the_rate": {"method": "A rough ceiling, as no path was searched: the equilibrium constant, times the rate at which the two products would rejoin if every collision of hard spheres 5 Å across did so, and at most kT/h. A barrier to rejoining, a change of spin or the need to line up makes the real rate lower, perhaps by powers of ten. It's the forward rate alone, in the high-pressure limit, so a small molecule at a reactor's pressure can be far slower, and a surface far faster. The rates aren't checked against measurements, and an error of 10 kJ/mol changes one 8-fold at 300 °C. The methods share their entropies, whose error can be tenfold too, and isn't in the spread.", "200 °C": {"log10_of_the_rate_per_s": {"ωB97M-V": 9.7, "PBE0-D3(BJ)": 7.5, "r²SCAN-D4": 8.5, "ωB97M(2)": 9.2, "CCSD(T)": 9.1}, "spread_across_methods_in_powers_of_ten": 2.3, "in_ωB97M-V": {"set_by": "the products' parting", "ΔH_kJ_per_mol": 96, "log10_of_the_prefactor_of_exp(−ΔH/RT)_per_s": 20.3}}, "300 °C": {"log10_of_the_rate_per_s": {"ωB97M-V": 11.5, "PBE0-D3(BJ)": 9.6, "r²SCAN-D4": 10.5, "ωB97M(2)": 11.1, "CCSD(T)": 11.0}, "spread_across_methods_in_powers_of_ten": 1.9, "in_ωB97M-V": {"set_by": "the products' parting", "ΔH_kJ_per_mol": 95, "log10_of_the_prefactor_of_exp(−ΔH/RT)_per_s": 20.2}}, "400 °C": {"log10_of_the_rate_per_s": {"ωB97M-V": 12.7, "PBE0-D3(BJ)": 11.2, "r²SCAN-D4": 11.8, "ωB97M(2)": 12.4, "CCSD(T)": 12.3}, "spread_across_methods_in_powers_of_ten": 1.6, "in_ωB97M-V": {"set_by": "the products' parting", "ΔH_kJ_per_mol": 95, "log10_of_the_prefactor_of_exp(−ΔH/RT)_per_s": 20.1}}}, "species": [{"species": "[BHMe2]2", "name": "dimethylborane dimer", "formula": "C4H14B2", "spin": "singlet", "starts_relaxed": {"by the learned potential": 48, "by DFT, until clearly higher": 1}, "in_PBE0-D3(BJ)": {"bonds_to_the_centre": [{"ligand": "H", "count": 2, "binds": "bridging", "distances_Å": {"B–H": [1.327, 1.327]}, "sum_of_those_bonds'_orders": 0.91, "ligand's_intrinsic_charge_e": 0.15}, {"ligand": "Me", "count": 4, "distances_Å": {"B–C": 1.582}, "bond_order": 1.01, "relaxed_force_constant_N_per_m": 357, "ligand's_intrinsic_charge_e": -0.13}], "angles_degrees": {"C–B–C": [119], "C–B–H": [110], "H–B–H": [94]}, "distance_between_the_centres_Å": 1.806, "bond_order_between_the_centres": 0.62, "centre's_charge_e": {"intrinsic": 0.1, "Bader": 1.9}, "dipole_moment_D": 0.0, "highest_filled_level_eV": -8.48, "orbital_gap_eV": 8.19, "zero_point_energy_kJ_per_mol": 465.9, "entropy_at_298_K_J_per_mol_K": 373, "strongest_harmonic_infrared_bands_[cm⁻¹,km/mol]": [[1034, 163], [1137, 62], [1341, 100], [1705, 883], [3137, 88]], "atoms_Å": "B 0.000 0.000 0.000; H 0.622 0.641 0.982; C -1.177 -0.883 0.582; H -1.985 -0.238 0.939; H -0.897 -1.546 1.401; H -1.609 -1.499 -0.211; C -0.304 0.993 -1.194; H -0.701 0.438 -2.049; H -1.087 1.699 -0.901; H 0.550 1.573 -1.543; B 1.665 -0.124 0.687; H 1.044 -0.765 -0.295; C 1.970 -1.117 1.880; H 2.749 -1.826 1.586; H 1.115 -1.694 2.233; H 2.372 -0.563 2.734; C 2.842 0.758 0.105; H 3.271 1.378 0.897; H 3.653 0.114 -0.247; H 2.564 1.418 -0.717"}}, {"species": "BHMe2", "name": "dimethylborane", "formula": "C2H7B", "spin": "singlet", "starts_relaxed": {"by the learned potential": 16, "by DFT, until clearly higher": 1}, "in_PBE0-D3(BJ)": {"bonds_to_the_centre": [{"ligand": "H", "count": 1, "distances_Å": {"B–H": 1.204}, "bond_order": 0.96, "relaxed_force_constant_N_per_m": 354, "ligand's_intrinsic_charge_e": 0.0}, {"ligand": "Me", "count": 2, "distances_Å": {"B–C": 1.557}, "bond_order": 1.06, "relaxed_force_constant_N_per_m": 380, "ligand's_intrinsic_charge_e": -0.13}], "angles_degrees": {"C–B–C": [123], "C–B–H": [118]}, "centre's_charge_e": {"intrinsic": 0.25, "Bader": 1.98}, "dipole_moment_D": 0.44, "highest_filled_level_eV": -8.64, "orbital_gap_eV": 8.03, "zero_point_energy_kJ_per_mol": 221.5, "entropy_at_298_K_J_per_mol_K": 289, "strongest_harmonic_infrared_bands_[cm⁻¹,km/mol]": [[982, 35], [1219, 42], [1331, 179], [2558, 161], [3132, 37]], "atoms_Å": "B 0.000 0.000 0.000; H 0.677 -0.490 -0.867; C 0.039 -0.641 1.418; H 0.971 -0.278 1.878; H 0.131 -1.729 1.409; H -0.776 -0.343 2.082; C -0.872 1.241 -0.353; H -1.757 0.836 -0.868; H -1.240 1.805 0.506; H -0.407 1.918 -1.073"}}], "notes_on_the_results": {"remarks": ["The dimer is bridged by 2 H."]}, "run_times": ["search over shapes, conformers and spins, with the learned potential OrbMol-v2, 2 runs (10 to 20 atoms): 22 to 87 s each on 4 vCPUs (AMD EPYC).", "PBE0-D3(BJ) relaxations and vibrations, in our DFT code (20 atoms): 65 s on 8 vCPUs (AMD EPYC).", "single points in four functionals, with PBE0's charges and bond orders, in our DFT code (20 atoms): 67 s on 8 vCPUs (AMD EPYC).", "PBE0-D3(BJ) relaxations and vibrations, in our DFT code (10 atoms): 12 s on 4 vCPUs (AMD EPYC).", "single points in four functionals, with PBE0's charges and bond orders, in our DFT code (10 atoms): 27 s on 4 vCPUs (AMD EPYC).", "CCSD(T) in a triple-zeta basis, and MP2 in a quadruple-zeta one, in our DFT code (20 atoms): 164 s on 16 vCPUs (AMD EPYC).", "CCSD(T) in a triple-zeta basis, and MP2 in a quadruple-zeta one, in our DFT code (10 atoms): 8 s on 8 vCPUs (AMD EPYC)."]}